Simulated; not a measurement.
{"step": "SiF3CH3* → SiF2CH3* + F*", "face": "Ir(111)", "about": "Part of a network of reactions for the thermal atomic layer deposition of Ir on itself. The slab was cut from the crystal at rev-vdW-DF2's lattice (a = 3.859 Å), and is 11.1 Å thick, with its lowest 67% of atoms held. In rev-vdW-DF2's tests of this slab with Cl, CO and an adatom, a finer k-mesh than the energies' moved an energy of adsorption by up to 0.02 eV (1.0%), a wider cell (where the site was the same) by 0.05 eV (2.3%), and more held layers by 0.06 eV (2.9%), where the percentages are of those energies' mean size.", "method": "Plane-wave PAW DFT in our DFT code. rev-vdW-DF2 made the structures and vibrations, from starts that learned potentials proposed, and r²SCAN+rVV10, optB88-vdW and RPBE are single points on those structures. optB88-vdW is close kin to rev-vdW-DF2, so their agreement shows little, and RPBE has no dispersion, so it binds large fragments too weakly. A star marks what is adsorbed. Each fragment is alone in its cell on a clean face, where a film that grows is crowded and rough. Energies are electronic, with no zero-point energy unless they say so. The slab is Ir96, with its lowest 64 atoms held, in a cell of 1.03 nm² by 30 Å, with a dipole correction. Its k-mesh is 2×2 shifted for structures and 3×3 shifted for energies, which are extrapolated from a Gaussian smearing of 0.2 eV. Each energy had a search for lower electronic states. rev-vdW-DF2's also tested for a magnet, and the other methods have spin only where it found one. Wavenumbers are with the slab held still, so by the reduced mass the stretch of a bond to one of its atoms is too low, by up to about half where that atom is much the lighter. Reactants and products are each at their lowest found, and apart, from runs that aren't among those timed here. For a metal complex that any cycle doses, a whole silane, H2, O2, O3 and N2O, that is only among the forms in which it lands from the gas. Free molecules and solids were relaxed in rev-vdW-DF2 too, in cells and meshes of their own, and each method has one cutoff for them and the slab. Atoms count as bonded within 1.22 times the sum of their covalent radii plus 0.1 Å, and hollows of different stacking aren't told apart.", "search": "The learned potential PET-MAD began 18 scans and 40 guesses with the bonds half made, and refined the lowest, which it also tried at 24 other places. Another learned potential climbed from 32 copies of the lowest tops. DFT tried 3 of the lowest paths, and a lower one may exist. Moves between sites and conformers are taken to be faster than the step. One calculator jumped between all these structures, which is the likely cause of any warning on its trajectory's energy.", "known_errors": ["Against 15 barriers of small molecules on Ru, Rh, Ir and NiAl, derived from measurements (three are those of functionals that match molecular beams, one of them RPBE), the mean absolute error was 0.41 eV (46% of the mean size) in rev-vdW-DF2, 0.50 (55%) in r²SCAN+rVV10, 0.35 (39%) in optB88-vdW and 0.16 (18%) in RPBE. On average rev-vdW-DF2 put the 7 from the gas 0.56 eV (77%) too low, the 5 splittings on the surface 0.29 eV (31%) too low and the 3 recombinations 0.28 eV (22%) too high. In rev-vdW-DF2, 29 differences between them of over 0.2 eV (0.87 on average) were 58% off, and 86% had the right sign. So rev-vdW-DF2 missed our pass mark (0.2 eV and 25%, with differences under 50% off and 85% right in sign). RPBE met it. Trends between faces are barely tested. No measured case had a halogen, a precursor or a large ligand, or was on Mo or a silicide.", "A random 162 steps were searched again on PET-MAD alone, about three times as hard and from another seed. In rev-vdW-DF2 its top was over 0.1 eV lower (about 14% of a typical barrier) in 24, and that much higher in 11. Only 10 of the lower ones were converged saddles that lead to the products, and those were at most 0.5 eV lower.", "As a test of the program alone, VASP made r²SCAN+rVV10 single points on the same structures for 1099 steps of smaller fragments without spin. Its barriers differed from our DFT code's by a mean 0.004 eV (0.6% of their mean size), and by at most 0.03."], "outcome": "The top is a saddle that was converged on DFT's forces, with a negative curvature along its mode. DFT relaxations from its two sides gave the structures before and after it. Those could stop at 0.05 eV/Å, so either may be a shelf and no true minimum.", "top_above_the_reactants_eV": {"rev-vdW-DF2": 1.11, "r²SCAN+rVV10": 1.03, "optB88-vdW": 1.13, "RPBE": 1.51, "range": "0.48 eV, 40% of their mean size (0.10 eV without RPBE)"}, "top_above_the_free_molecule_eV": {"rev-vdW-DF2": 0.81, "r²SCAN+rVV10": 0.6, "optB88-vdW": 0.74, "RPBE": 1.69, "range": "1.09 eV, 114% of their mean size (0.21 eV without RPBE)", "signs": "agree"}, "reaction_energy_eV": {"rev-vdW-DF2": 0.68, "r²SCAN+rVV10": 0.59, "optB88-vdW": 0.72, "RPBE": 0.99, "range": "0.40 eV, 54% of their mean size (0.13 eV without RPBE)", "signs": "agree"}, "rates": {"about": "By transition-state theory, at kT/h over the highest in free energy of the top and the two sides, with no tunnelling, diffusion or count of equivalent paths. Where two fragments meet, a constant is per site, and is to be multiplied by both coverages. The adsorbate's atoms vibrate harmonically on a rigid slab, with imaginary modes and those under 50 cm⁻¹ raised to that, which understates the entropy of what is loosely bound.", "°C": [200, 300, 400], "forward": {"rev-vdW-DF2_zero_point_change_to_the_top_eV": -0.03, "rev-vdW-DF2_prefactor_over_the_top_at_300_°C_per_s": "7.6e+11", "log10_rate_constant_per_s": {"rev-vdW-DF2": [0.4, 2.4, 3.8], "r²SCAN+rVV10": [1.2, 3.1, 4.4], "optB88-vdW": [0.1, 2.2, 3.6], "RPBE": [-4.0, -1.2, 0.8], "range": [5.2, 4.3, 3.6], "range_without_RPBE": [1.1, 0.9, 0.8]}}, "backward": {"rev-vdW-DF2_zero_point_change_to_the_top_eV": 0.0, "rev-vdW-DF2_prefactor_over_the_top_at_300_°C_per_s": "4.3e+12", "log10_rate_constant_per_s": {"rev-vdW-DF2": [8.1, 8.9, 9.5], "r²SCAN+rVV10": [7.9, 8.8, 9.3], "optB88-vdW": [8.2, 9.0, 9.5], "RPBE": [7.1, 8.0, 8.7], "range": [1.1, 1.0, 0.8], "range_without_RPBE": [0.3, 0.2, 0.2]}}, "from_the_gas": {"about": "Of an ideal gas that is trapped at every collision, and then either leaves or takes this step, on 15 sites a nm².", "collisions_per_site_and_s_at_10_Pa": [8100.0, 7300.0, 6800.0], "log10_chance_per_collision": {"rev-vdW-DF2": [-12.3, -10.7, -9.5], "r²SCAN+rVV10": [-10.1, -8.8, -7.9], "optB88-vdW": [-11.6, -10.0, -8.9], "RPBE": [-21.7, -18.4, -16.0], "range": [11.6, 9.6, 8.1], "range_without_RPBE": [2.2, 1.9, 1.6]}}}, "in_rev-vdW-DF2": {"apart": {"SiF3CH3*": "no bond to the slab", "SiF2CH3*": "Si to 1 Ir", "F*": "F to 1 Ir"}, "along_the_path": {"before": {"eV_against_the_top_on_the_structures_mesh": -1.11, "parting_Si5–F7_Å": 1.59, "bonded": "no bond to the slab"}, "top": {"eV_against_the_top_on_the_structures_mesh": 0.0, "parting_Si5–F7_Å": 1.76, "bonded": "Si to 1 Ir; F to 1 Ir"}, "after": {"eV_against_the_top_on_the_structures_mesh": -0.45, "parting_Si5–F7_Å": 3.15, "bonded": "Si to 1 Ir; F to 1 Ir"}}, "at_the_top": {"bonds_to_the_slab_Å": {"Si5–Ir(s)": [2.79], "F7–Ir(s)": [2.21]}, "own_bonds_Å": {"C1–H2": 1.1, "C1–H3": 1.1, "C1–H4": 1.1, "C1–Si5": 1.86, "Si5–F6": 1.65, "Si5–F7": 1.76, "Si5–F8": 1.61}, "bader_charge_e": -0.2, "bader_charges_e": {"C1": -0.72, "H2": 0.04, "H3": 0.03, "H4": 0.03, "Si5": 2.9, "F6": -0.85, "F7": -0.8, "F8": -0.84}, "work_function_eV": {"clean": 5.75, "with_it": 5.92}, "d_band_centre_of_the_bonded_atoms_when_clean_eV": -2.13, "largest_move_of_a_slab_atom_Å": 0.07, "wavenumbers_cm-1": "113i 57i 25 51 66 83 119 206 270 292 334 405 473 669 724 755 822 852 1241 1395 1399 2942 3017 3044", "structure_Å": "C1 0.00 0.00 3.54; H2 -0.17 -0.13 4.62; H3 -0.83 0.60 3.13; H4 0.94 0.54 3.40; Si5 0.08 -1.69 2.76; F6 1.71 -1.96 2.68; F7 -1.58 -1.77 2.20; F8 -0.22 -2.92 3.75; Ir(s) 0.81 -1.72 0.07; Ir(s) -1.92 -1.73 0.01"}}, "notes": ["SiF3CH3* is taken as it lands from the gas, with no full bond from its Si to the slab. A form with one may be much lower, and may be the one in which it lands on another face.", "In RPBE the reactant lies above the free molecule at this structure, so that method's rates here mean little."], "run_times": ["a search for a fragment's poses with the learned potential PET-MAD (104 atoms): 657 s on 16 vCPUs (AMD EPYC).", "a search for a step's saddles with the learned potential PET-MAD (104 atoms): 2,496 s on 16 vCPUs (AMD EPYC).", "rev-vdW-DF2 search for a saddle and its ends in our DFT code, with the learned potential PET-MAD choosing the steps, 2 runs (104 atoms): 899 to 4,359 s each on 16 vCPUs (AMD EPYC, Intel Xeon).", "rev-vdW-DF2 relaxation of a slab in our DFT code (96 atoms): 58 s on 16 vCPUs (AMD EPYC).", "rev-vdW-DF2 single point on a slab in our DFT code, with a search for lower electronic states, 3 runs (96 to 104 atoms): 37 to 1,701 s each on 16 vCPUs (AMD EPYC, Intel Xeon).", "r²SCAN+rVV10 single point on a slab in our DFT code, with a search for lower electronic states, 2 runs (96 to 104 atoms): 276 to 918 s each on 16 vCPUs (AMD EPYC, Intel Xeon).", "optB88-vdW single point on a slab in our DFT code, with a search for lower electronic states, 2 runs (96 to 104 atoms): 70 to 386 s each on 16 vCPUs (AMD EPYC, Intel Xeon).", "RPBE single point on a slab in our DFT code, with a search for lower electronic states, 2 runs (96 to 104 atoms): 52 to 279 s each on 16 vCPUs (AMD EPYC, Intel Xeon).", "searches for saddles and their ends with a learned potential, and not DFT (104 atoms): 27 s on one shared H100.", "rev-vdW-DF2 force constants of an adsorbate by finite differences in our DFT code, 2 runs (104 atoms): 634 to 2,569 s each on 16 vCPUs (AMD EPYC, Intel Xeon)."]}